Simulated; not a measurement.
{"formula": "Gd2(CN2)3", "space_group": "R-3c", "property": "electric field gradients and quadrupole couplings", "method": {"name": "r²SCAN", "program": "dft", "known_error": "In our tests on 74 crystals, none a known magnet or with a U, 83 quadrupole couplings lay typically 10% from the measured ones, but small ones can be far off, and in four salts with nearly degenerate d orbitals Fe's Mössbauer splittings were mostly 1.6 to 3 times too large."}, "notes": ["The gradients are for atoms at rest. Vzz is the tensor's principal value of largest size. A coupling is the size of eQVzz/h, for the isotope's tabulated quadrupole moment Q (Stone, IAEA, INDC(NDS)-0833, 2021).", "Spin–orbit coupling is left out, which can move the gradients at and beside Gd. In our tests it moved some heavy elements' by next to nothing, and Bi's in Bi₂Se₃ by over half.", "The gradient at Gd is less sure than the known error says: in our tests on three metals, Gd's was 0.4 to 1.6 times the measured one.", "The gradients are those of the magnetic state, whose order, uneven filling of the orbitals or slight distortion can give a site a gradient or an asymmetry that the structure's symmetry forbids. Where it makes a site's atoms differ, the largest is given. An NQR line leaves out the hyperfine field of that order, which would split it.", "The remaining notes are on the crystal's structure and ground state.", "The gap in r²SCAN is typically 20 to 30% too narrow, by our tests.", "r²SCAN can choose the wrong magnetic order, or give one to a crystal that really has none."], "values": {"sites": {"Gd": {"Vzz_1e21_V_per_m2": -0.69, "asymmetry": 0.0, "isotope": "155Gd", "quadrupole_coupling_size_MHz": 21.1, "highest_NQR_line_MHz": 10.5}, "C": {"Vzz_1e21_V_per_m2": -4.15, "asymmetry": 0.11}, "N": {"Vzz_1e21_V_per_m2": 1.42, "asymmetry": 0.42, "Vzz_axis": "towards a neighbouring C", "isotope": "14N", "quadrupole_coupling_size_MHz": 0.704, "highest_NQR_line_MHz": 0.601}}}, "structure": {"cell": {"a": 6.569, "c": 29.904}, "sites": [["Gd", "12c", 0, 0, 0.1629], ["C", "18e", 0.2895, 0, 0.25], ["N", "36f", 0.0084, 0.4178, 0.9549]], "relaxed_in": "r²SCAN", "starting_structure": "a guess, made by putting other elements into another crystal's structure, and relaxing or resizing it with learned potentials"}, "ground_state": {"method": "r²SCAN", "program": "dft", "energy_above_hull_meV_per_atom": 22, "magnetic_order": "antiferromagnetic"}, "notes_on_the_results": {"notes": ["By Löwdin's projections, N's p orbital along the axis of Vzz holds 1.33 electrons, and the two across it 1.41 each on average. These counts move charge from anions to cations, so they compare only between sites with like neighbours, and to about 0.03 electron. In our tests an imbalance of under 0.2 electron followed the gradient poorly.", "The remaining notes are on the crystal's structure and ground state.", "The crystal lies 22 meV per atom above another structure of this formula, one built by analogy with a form of Sm₂C₃N₆, in space group C2/m."]}, "run_times": {"this_property": ["r²SCAN single point with electric field gradients (22 atoms, 108 k-points, spin-polarised): 25 s on 16 vCPUs (AMD EPYC).", "r²SCAN single point (22 atoms, 108 k-points, spin-polarised): 26 s on 16 vCPUs (AMD EPYC).", "Together these used 14 vCPU-minutes."]}}